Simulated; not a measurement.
{"material": "amorphous SiO₂/largely crystalline HfO₂ with an oxide layer of 50% Gd and 50% Tm", "family": "dipole layers between amorphous silica and largely crystalline hafnia", "design": {"dopant": "Tm", "codopant": "Gd", "share": 50}, "added_cations_1e14_per_cm2": {"Gd": 3.63, "Tm": 3.63}, "method": "Learned potentials made this structure. NEP89 quenched the two films, and PET-MAD relaxed them, and then, with every mass set to 25 u, melted the middle of the stack at 5000 K, held it at 3200 K for 4.5 ps, cooled it to 1400 K in 9 ps and then to 100 K, and relaxed it. r²SCAN in VASP at 420 eV (PAW, Γ point, dipole correction) then relaxed it for up to 12 steps, towards 0.12 eV/Å. Atoms tagged 0 stayed where the potentials put them, and those tagged 2 moved as one body. A threshold shift is the vacuum step of a blank, which is the same stack with a layer of HfO₂, less this stack's. The learned potential is poor for open 4f shells, so it melted Y in place of Gd, and only the DFT relaxation tells the two apart. There Gd is trivalent, with its 4f electrons held in the core, so their levels are left out of the gap. The learned potential is poor for open 4f shells, so it melted Lu in place of Tm, and only the DFT relaxation tells the two apart. There Tm is trivalent, with its 4f electrons held in the core, so their levels are left out of the gap. Our DFT code has no PAW file of Eu, Gd or Yb with 4f in the core, so VASP calculated these cells. The undoped ones are our DFT code's.", "check_against_measurements": "This method missed its check: for six elements, differences between mean shifts were 0.32 V off, where 0.25 was allowed and predicting no change gives 0.44. That supports a large change's direction, and not its size. The other quantities are unchecked. Measured with Gd alone, in other stacks: about −0.35 V from a cap of unknown dose, though +0.11 V without the gate's silicon overlayer (Caraveo-Frescas et al., Applied Physics Letters, 2012). No measured shift was compared for Tm.", "limits": "There is no silicon channel, gate metal or fixed charge, and the layer was put at the interface by hand. The potentials have no explicit long-range electrostatics. PET-MAD's energies favour large dipoles more than r²SCAN's do, so it probably exaggerates differences between layers. The slab's free faces can set its gap. The melt's height is fixed by an assumed volume for each oxide, which the added thickness mostly repeats.", "note": "This is one small glass. Its step scatters from glass to glass by 0.6 to 1.2 V, depending on the layer, so only the mean of many is a prediction. A state's shares are of its weight inside VASP's PAW spheres, and another division would give other shares.", "caution": "Some of these results are doubtful; see the notes after them.", "zero_of_the_shifts": "The blank only adds HfO₂ to HfO₂, which should shift nothing, yet its vacuum step lies 0.26 ± 0.05 V from that of the stack with no layer, for an unknown cause. So the zero of these shifts is unsure by about that much, and those from the blank were mostly more negative than the measured ones.", "threshold_shift_of_all_cells_V": {"mean": -0.281, "standard_error": 0.082, "cells": 128, "mean_from_the_stack_with_no_layer": -0.016}, "r2SCAN": {"vacuum_step_hafnia_less_silica_eV": -0.153, "slab_gap_eV": 3.736, "highest_filled_state_shares": {"Si": 0.0, "O": 0.93, "Hf": 0.07, "Tm": 0.0, "Gd": 0.0}, "lowest_empty_state_shares": {"Si": 0.02, "O": 0.21, "Hf": 0.56, "Tm": 0.05, "Gd": 0.16}, "threshold_shift_V": -1.375, "largest_force_left_eV_per_angstrom": 0.321, "dopants": {"Gd": {"effective_coordination_number": 5.09, "oxygen_bond_angstrom": 2.267, "share_of_its_oxygens_on_Si": 0.68, "share_of_its_oxygens_on_Hf": 0.41}, "Tm": {"effective_coordination_number": 5.59, "oxygen_bond_angstrom": 2.229, "share_of_its_oxygens_on_Si": 0.37, "share_of_its_oxygens_on_Hf": 0.63}}, "Si_O_Si_bridges": 40, "oxygens_on_one_Si": 16, "O_O_bonds": 0}, "structure_from_the_learned_potentials": {"cell_angstrom": [10.5, 10.5, 29.0], "elements": "Si O O O O O O O O O Si O Si O O Si Si Si O O O O Si O O O O O Si O O Si O O O Si Si O O O O O O O O Si O Si O O Si Si Si O Si Si Si Si O O Si O O Si O O O Si O O Si O O O Hf Hf Hf O O Hf Hf O O O O Hf O O O Hf O O Hf O O O Hf O O Hf Hf Hf O Hf O O O O Hf O Hf O O O Hf Hf O O O O Hf O Hf O Hf O O O O Hf O O O O O O O Hf O O O O Hf Hf Tm O Gd O Tm O O O Gd Tm O Gd O O Gd O Tm O O O", "tags": "10111111100010110000100100100100111111000100100010111111100011001100011121121111111122221112121212122121122122222111212221212212122211211121122211111111111111111111", "positions_angstrom": [[6.223, 4.491, 11.771], [1.604, 3.578, 8.591], [9.002, 1.51, 9.806], [0.827, 1.845, 10.918], [4.936, 4.748, 12.746], [8.281, 9.588, 9.728], [6.33, 9.19, 13.346], [7.503, 5.487, 12.121], [5.069, 9.79, 10.896], [5.848, 6.997, 8.954], [1.526, 3.075, 7.058], [8.261, 9.441, 5.327], [7.72, 2.46, 13.15], [1.726, 1.472, 6.993], [8.815, 8.02, 11.889], [1.052, 6.158, 13.459], [8.939, 3.014, 5.973], [4.393, 4.19, 7.0], [9.164, 0.213, 7.45], [5.529, 4.785, 5.942], [3.29, 1.047, 10.188], [5.599, 0.946, 6.155], [9.341, 0.075, 5.832], [10.001, 8.966, 15.757], [7.541, 5.536, 7.511], [2.897, 3.779, 6.394], [2.419, 1.024, 12.771], [0.413, 10.182, 5.57], [8.28, 0.438, 8.77], [3.696, 1.39, 16.904], [4.138, 5.215, 8.233], [7.196, 8.347, 5.959], [7.938, 3.62, 14.259], [6.303, 7.553, 11.37], [0.312, 8.931, 10.195], [9.388, 9.17, 10.832], [1.495, 8.492, 9.133], [2.899, 3.383, 11.499], [1.435, 9.415, 7.81], [3.192, 10.084, 5.922], [8.231, 4.339, 5.27], [9.572, 10.444, 11.879], [5.116, 2.912, 7.696], [6.744, 0.899, 8.485], [8.294, 6.69, 9.796], [7.1, 5.345, 5.952], [7.702, 2.66, 6.997], [7.386, 6.855, 8.455], [2.851, 8.963, 9.917], [7.171, 6.848, 5.271], [9.799, 1.478, 11.215], [4.898, 5.832, 9.53], [2.406, 1.784, 11.347], [6.684, 2.97, 12.014], [3.972, 10.119, 9.72], [7.746, 6.874, 11.32], [5.438, 8.718, 12.075], [1.708, 10.411, 6.554], [7.702, 8.119, 7.488], [9.097, 1.572, 5.181], [9.945, 5.313, 17.746], [5.532, 6.041, 16.278], [4.488, 10.1, 8.151], [6.295, 1.896, 7.294], [1.322, 6.938, 8.916], [0.956, 7.785, 13.625], [5.653, 8.899, 5.977], [4.717, 10.113, 6.542], [10.487, 3.394, 6.484], [5.883, 4.708, 10.215], [3.346, 4.355, 12.81], [3.725, 6.179, 10.507], [4.792, 6.004, 23.819], [1.586, 6.078, 20.068], [5.436, 5.983, 18.411], [6.231, 9.507, 22.292], [10.26, 0.411, 16.553], [6.355, 5.705, 20.144], [1.517, 10.269, 15.443], [7.74, 0.801, 19.566], [2.31, 7.898, 19.635], [9.12, 5.345, 19.112], [6.55, 4.19, 18.079], [8.923, 10.061, 18.319], [2.351, 6.006, 23.768], [0.981, 2.506, 22.287], [10.043, 9.506, 23.818], [5.116, 0.757, 22.001], [6.796, 7.736, 18.133], [5.048, 2.565, 18.234], [1.233, 9.492, 20.208], [10.365, 7.756, 22.004], [5.436, 9.185, 18.728], [5.118, 7.755, 22.005], [1.027, 5.76, 15.09], [10.367, 4.257, 22.003], [3.07, 9.899, 16.783], [2.351, 2.506, 23.76], [4.189, 8.105, 12.894], [8.897, 4.254, 23.396], [6.234, 2.506, 22.297], [7.75, 4.1, 19.764], [10.043, 6.005, 23.818], [8.396, 8.426, 17.098], [5.091, 9.282, 16.677], [5.117, 4.255, 22.004], [2.392, 0.754, 21.805], [0.252, 2.026, 15.453], [0.982, 6.007, 22.292], [2.351, 9.51, 23.765], [3.644, 4.253, 23.393], [7.602, 2.508, 23.774], [7.645, 4.251, 21.812], [4.256, 7.492, 19.131], [2.157, 4.168, 19.496], [1.049, 7.645, 15.917], [7.644, 0.761, 21.812], [1.057, 2.55, 20.161], [7.644, 7.756, 21.811], [4.792, 9.505, 23.816], [3.645, 0.754, 23.39], [6.291, 2.466, 20.074], [6.231, 6.004, 22.294], [6.514, 9.697, 20.23], [3.646, 7.754, 23.394], [7.601, 9.509, 23.765], [1.215, 0.56, 17.878], [2.394, 4.257, 21.806], [3.017, 8.123, 15.418], [8.896, 7.755, 23.395], [10.045, 2.504, 23.816], [10.365, 0.755, 22.0], [3.531, 9.947, 18.918], [9.968, 6.918, 17.236], [4.792, 2.503, 23.819], [6.181, 0.737, 18.126], [8.768, 2.428, 19.25], [2.073, 0.845, 19.671], [7.602, 6.007, 23.767], [3.437, 2.33, 19.425], [0.893, 4.59, 17.933], [2.394, 7.755, 21.81], [0.982, 9.506, 22.291], [8.897, 0.755, 23.395], [5.25, 7.813, 15.059], [10.382, 5.266, 12.859], [10.09, 3.954, 14.675], [3.937, 4.592, 18.522], [6.896, 4.43, 15.973], [7.281, 1.078, 13.795], [2.416, 5.698, 12.673], [9.069, 4.608, 16.526], [2.582, 9.379, 13.504], [5.963, 0.706, 15.713], [2.958, 3.611, 14.152], [8.34, 9.529, 14.006], [7.482, 7.955, 15.373], [1.852, 8.252, 17.668], [1.943, 5.175, 9.892], [5.747, 2.722, 16.186], [2.574, 1.773, 15.005], [8.137, 0.008, 15.984], [4.006, 0.095, 14.754], [9.215, 2.398, 12.418]]}, "structure_after_r2SCAN": {"cell_angstrom": [10.5, 10.5, 29.0], "elements": "Si O O O O O O O O O Si O Si O O Si Si Si O O O O Si O O O O O Si O O Si O O O Si Si O O O O O O O O Si O Si O O Si Si Si O Si Si Si Si O O Si O O Si O O O Si O O Si O O O Hf Hf Hf O O Hf Hf O O O O Hf O O O Hf O O Hf O O O Hf O O Hf Hf Hf O Hf O O O O Hf O Hf O O O Hf Hf O O O O Hf O Hf O Hf O O O O Hf O O O O O O O Hf O O O O Hf Hf Tm O Gd O Tm O O O Gd Tm O Gd O O Gd O Tm O O O", "tags": "10111111100010110000100100100100111111000100100010111111100011001100011121121111111122221112121212122121122122222111212221212212122211211121122211111111111111111111", "positions_angstrom": [[6.328, 4.487, 11.726], [1.604, 3.578, 8.591], [9.073, 1.522, 9.739], [0.984, 1.856, 10.766], [5.09, 4.595, 12.79], [8.305, 9.603, 9.737], [6.553, 9.309, 13.257], [7.55, 5.555, 12.098], [5.142, 9.881, 10.878], [5.848, 6.997, 8.954], [1.526, 3.075, 7.058], [8.261, 9.441, 5.327], [7.965, 2.525, 13.007], [1.726, 1.472, 6.993], [8.958, 8.015, 11.834], [1.292, 6.34, 13.201], [8.939, 3.014, 5.973], [4.393, 4.19, 7.0], [9.164, 0.213, 7.45], [5.529, 4.785, 5.942], [3.443, 1.166, 10.135], [5.599, 0.946, 6.155], [9.341, 0.075, 5.832], [10.22, 9.052, 15.611], [7.541, 5.536, 7.511], [2.897, 3.779, 6.394], [2.547, 1.149, 12.696], [0.413, 10.182, 5.57], [8.28, 0.438, 8.77], [3.983, 1.428, 16.74], [4.138, 5.215, 8.233], [7.196, 8.347, 5.959], [8.234, 3.708, 14.066], [6.481, 7.69, 11.246], [0.353, 8.868, 10.113], [9.474, 9.178, 10.775], [1.585, 8.491, 9.115], [2.974, 3.5, 11.478], [1.435, 9.415, 7.81], [3.192, 10.084, 5.922], [8.231, 4.339, 5.27], [9.748, 10.472, 11.772], [5.116, 2.912, 7.696], [6.744, 0.899, 8.485], [8.36, 6.661, 9.74], [7.1, 5.345, 5.952], [7.702, 2.66, 6.997], [7.386, 6.855, 8.455], [2.871, 9.077, 9.965], [7.171, 6.848, 5.271], [9.966, 1.492, 11.087], [4.861, 5.843, 9.527], [2.538, 1.897, 11.274], [6.931, 2.999, 11.852], [4.031, 10.194, 9.718], [7.861, 6.907, 11.268], [5.645, 8.819, 12.015], [1.708, 10.411, 6.554], [7.702, 8.119, 7.488], [9.097, 1.572, 5.181], [10.27, 5.362, 17.498], [5.785, 6.089, 16.117], [4.488, 10.1, 8.151], [6.295, 1.896, 7.294], [1.476, 6.946, 8.839], [1.119, 7.955, 13.368], [5.653, 8.899, 5.977], [4.717, 10.113, 6.542], [10.487, 3.394, 6.484], [5.88, 4.744, 10.213], [3.459, 4.429, 12.819], [3.678, 6.177, 10.494], [5.128, 6.092, 23.581], [1.884, 6.153, 19.85], [5.715, 6.047, 18.232], [6.567, 9.595, 22.055], [10.478, 0.46, 16.45], [6.683, 5.781, 19.923], [1.735, 10.27, 15.312], [8.012, 0.877, 19.356], [2.594, 7.976, 19.429], [9.443, 5.367, 18.867], [6.85, 4.269, 17.88], [9.213, 10.114, 18.147], [2.687, 6.094, 23.53], [1.317, 2.594, 22.049], [10.379, 9.594, 23.581], [5.452, 0.845, 21.763], [7.047, 7.815, 17.947], [5.344, 2.643, 18.05], [1.546, 9.584, 19.99], [10.701, 7.844, 21.767], [5.698, 9.253, 18.543], [5.454, 7.843, 21.768], [1.026, 5.94, 14.797], [10.703, 4.345, 21.765], [3.319, 9.93, 16.621], [2.687, 2.594, 23.523], [4.454, 8.123, 12.833], [9.233, 4.342, 23.158], [6.57, 2.594, 22.06], [8.06, 4.167, 19.534], [10.379, 6.093, 23.581], [8.649, 8.467, 16.944], [5.325, 9.333, 16.507], [5.453, 4.342, 21.767], [2.728, 0.841, 21.568], [0.435, 2.031, 15.305], [1.318, 6.095, 22.055], [2.687, 9.597, 23.528], [3.98, 4.341, 23.155], [7.938, 2.596, 23.537], [7.981, 4.339, 21.574], [4.526, 7.552, 18.911], [2.472, 4.252, 19.293], [1.265, 7.772, 15.721], [7.98, 0.849, 21.574], [1.38, 2.639, 19.935], [7.98, 7.843, 21.573], [5.128, 9.593, 23.579], [3.981, 0.842, 23.153], [6.607, 2.548, 19.856], [6.567, 6.092, 22.057], [6.814, 9.772, 20.007], [3.982, 7.842, 23.156], [7.937, 9.597, 23.528], [1.501, 0.649, 17.681], [2.73, 4.345, 21.569], [3.242, 8.168, 15.242], [9.232, 7.843, 23.157], [10.381, 2.592, 23.578], [10.701, 0.843, 21.763], [3.797, 9.99, 18.72], [10.241, 6.987, 17.035], [5.128, 2.591, 23.582], [6.439, 0.802, 17.934], [9.051, 2.48, 19.0], [2.383, 0.93, 19.466], [7.938, 6.095, 23.53], [3.75, 2.396, 19.224], [1.243, 4.686, 17.691], [2.73, 7.843, 21.573], [1.318, 9.594, 22.053], [9.233, 0.843, 23.158], [5.48, 7.85, 14.929], [10.884, 5.386, 12.28], [10.452, 3.958, 14.388], [4.243, 4.647, 18.33], [7.204, 4.513, 15.792], [7.537, 1.158, 13.671], [2.829, 5.92, 12.835], [9.42, 4.655, 16.266], [2.823, 9.462, 13.292], [6.178, 0.772, 15.549], [2.824, 3.694, 14.088], [8.609, 9.591, 13.902], [7.761, 7.951, 15.217], [2.088, 8.324, 17.479], [1.77, 5.183, 10.016], [6.016, 2.808, 15.999], [2.744, 1.799, 14.927], [8.324, 0.024, 15.875], [4.209, 0.16, 14.593], [9.465, 2.459, 12.284]]}, "notes_on_the_results": {"known_limit": "Where our DFT code holds a lanthanide's 4f shell in the core, it uses pslibrary's PAW files with an added f projector. That projector was set by agreement with VASP, so a repeat in VASP isn't wholly independent. "}, "run_times": ["melt and quench of 2 cells with the learned potential PET-MAD, 64 runs (164 atoms): 3,252 to 5,712 s each on 4 vCPUs (AMD EPYC, Intel Xeon).", "r²SCAN relaxation in VASP, 128 runs (164 atoms): 1,380 to 11,804 s each on 16 vCPUs (AMD EPYC, Intel Xeon).", "HSE06 single point in VASP, 4 runs (164 atoms): 1,364 to 2,276 s each on 16 vCPUs (AMD EPYC)."]}